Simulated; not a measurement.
{"material": "amorphous Sn₇₈Ge₂₂ oxide", "nominal_atomic_percent": {"Ge": 7.33, "O": 66.67, "Sn": 26.0}, "how_its_cells_were_made": "The learned potential PET-MAD-S 1.6 cooled 6 melts of about 100 atoms (starting temperature 3200 to 3600 K) at 71 to 80 K/ps, with its pressure corrected to DFT's, to 45% of their starting temperature, and then to 300 K in a few ps. VASP, in r²SCAN+rVV10 without spin, then relaxed each glass's atoms and volume at 0 K. Springs kept the hot anions from pairing. So fast a quench leaves more disorder than a real glass has, and the composition may really crystallise or unmix.", "cell": "Number 5 of 6. One cell's values scatter about the glass's.", "atoms_in_the_cell": {"Ge": 8, "O": 68, "Sn": 26}, "structure": {"method": "A learned potential's quench, last relaxed in r²SCAN+rVV10 by our DFT code.", "cubic_cell_side_angstrom": 10.87, "positions_angstrom": {"Ge": [[2.16, 4.62, 4.03], [10.38, 0.58, 6.98], [10.76, 9.72, 9.4], [0.92, 2.66, 10.1], [5.22, 1.85, 0.67], [1.89, 2.62, 6.02], [6.4, 7.91, 4.39], [6.96, 4.54, 8.36]], "O": [[3.5, 3.17, 6.58], [4.11, 7.35, 3.14], [9.28, 5.56, 10.85], [2.13, 0.86, 5.93], [9.33, 2.94, 4.46], [2.67, 9.35, 4.84], [9.45, 5.14, 6.0], [2.3, 6.91, 10.25], [7.63, 8.1, 5.61], [9.16, 5.32, 2.9], [0.53, 0.07, 8.29], [10.66, 7.74, 5.45], [1.89, 6.4, 3.8], [4.38, 0.95, 7.87], [4.56, 7.43, 8.95], [5.09, 8.42, 5.48], [2.74, 9.67, 9.64], [4.03, 4.71, 4.07], [3.59, 5.54, 1.21], [5.8, 0.22, 1.71], [3.57, 4.88, 8.69], [5.12, 0.74, 4.98], [6.5, 4.38, 1.97], [9.06, 10.51, 9.84], [8.24, 10.79, 4.38], [7.56, 7.58, 8.95], [6.34, 9.17, 3.2], [7.42, 2.0, 2.96], [2.08, 7.09, 6.71], [2.76, 0.18, 2.59], [6.79, 3.7, 5.18], [10.19, 2.08, 9.75], [6.22, 9.73, 10.17], [3.86, 8.81, 1.0], [9.0, 0.16, 1.58], [9.96, 8.15, 10.49], [1.36, 4.03, 2.52], [10.18, 9.25, 3.31], [8.81, 1.37, 6.98], [6.72, 5.76, 7.1], [4.32, 2.45, 2.09], [3.67, 9.27, 7.39], [8.47, 3.77, 8.34], [0.47, 1.07, 3.12], [5.73, 3.43, 7.7], [9.23, 9.68, 7.31], [1.71, 1.69, 0.53], [9.55, 2.78, 1.6], [6.14, 9.55, 7.62], [0.47, 10.22, 0.16], [6.86, 1.88, 10.7], [4.63, 3.21, 10.45], [1.96, 2.5, 8.74], [0.21, 5.54, 8.34], [6.51, 6.28, 3.87], [7.9, 8.38, 1.15], [4.44, 6.2, 6.21], [5.81, 6.95, 0.8], [10.72, 10.62, 5.41], [4.13, 0.62, 10.7], [0.57, 8.26, 8.62], [0.22, 2.34, 6.62], [1.39, 4.54, 5.65], [2.41, 2.78, 4.29], [6.45, 5.27, 9.89], [0.73, 4.29, 10.77], [1.47, 8.93, 2.05], [0.56, 6.49, 1.29]], "Sn": [[3.79, 10.75, 6.08], [9.18, 3.28, 6.5], [4.38, 5.71, 10.21], [9.84, 9.19, 1.35], [6.42, 0.41, 3.6], [9.37, 1.32, 3.28], [5.13, 5.63, 2.54], [2.46, 7.22, 1.74], [0.21, 6.14, 6.47], [0.25, 6.39, 10.08], [8.77, 1.56, 0.12], [1.19, 10.16, 3.77], [7.69, 6.72, 10.8], [9.3, 9.14, 5.29], [2.5, 10.37, 0.67], [2.55, 7.95, 8.49], [10.44, 4.65, 1.59], [5.85, 9.08, 1.19], [2.33, 2.15, 2.39], [5.8, 7.51, 7.32], [7.78, 4.02, 3.48], [7.78, 9.54, 8.71], [5.09, 4.35, 5.92], [3.24, 7.41, 5.05], [4.6, 10.27, 9.08], [3.92, 2.88, 8.61]]}}, "density": {"method": "The volume that VASP's r²SCAN+rVV10 gave after the learned potential's quench.", "known_error": "It was 4% from the measured density (root mean square) in 45 oxide glasses and dense films.", "g_per_cm3": 6.15}, "thermal_conductivity": {"method": "Calculated by the harmonic theory of Allen and Feldman, in r²SCAN+rVV10 without spin, by our plane-wave PAW DFT code. That relaxed the cell's atoms again at its volume, to 0.003 eV/Å, and found its force constants by perturbation theory, at 500 eV and Γ. They were interpolated to 4×4×4 wavevectors, with the long-ranged forces of the Born charges. A mode's diffusivity sums its couplings to the others by the heat flux, and we gave that sum's delta function a Gaussian's standard deviation of 1.1 meV, which is four spacings of the lower half of the modes. The modes have Bose–Einstein statistics, and the structure is frozen at every temperature. Anharmonicity, the long free paths of sound waves, any electrons' heat and a film's interfaces are left out.", "known_error": "It usually reads low, and it failed its check on films. For about 55 bulk oxide glasses at room temperature, it gave a median 0.8 of the measured value, and 0.65 to 1.1 for eight in ten. About a quarter of those were measured as diffusivities, which we multiplied by our own heat capacities. For 19 oxide and nitride films the median was 0.8 too, but that range was 0.5 to 1.6, and it predicted the changes between one laboratory's films no better than assuming none. In–Zn and In–Ga–Zn oxides read 0.45 to 0.75, and no oxide of Hf or Zr could be checked. Other temperatures are nearly unchecked, and the cold values can be much lower still, as Si₃N₄'s was at 100 K.", "at_300_k_w_per_m_k": 0.752, "along_x_y_and_z_at_300_k_w_per_m_k": [0.788, 0.713, 0.755], "by_temperature_w_per_m_k": {"100 K": 0.41, "150 K": 0.545, "200 K": 0.639, "250 K": 0.705, "300 K": 0.752, "400 K": 0.81, "500 K": 0.842, "600 K": 0.861}}, "dielectric_response": {"method": "Perturbation theory in r²SCAN+rVV10 by our DFT code, on a shifted 2×2×2 mesh, with the ions' part from the harmonic modes at Γ. One soft mode can dominate that part in a cell.", "known_error": "These weren't themselves checked against measurements. In 356 oxide cells both constants were a median 2% above those of a method in VASP, whose static constant erred by about 25% against measured oxides. That one was 1.6 to 1.8 times too high for five of nine films with much La or Zr, and only 0.4 to 0.6 of the four highest measured constants, those of Nb₂O₅, SrTa₂O₆, LaLuO₃ and a bismuth borate.", "electronic_dielectric_constant": 4.15, "static_dielectric_constant": 16.7, "mean_born_charges_e": {"Ge": 3.72, "O": -2.02, "Sn": 4.14}}, "run_times": ["r²SCAN+rVV10 relaxation, perturbation theory with a field and Allen–Feldman sums in our DFT code (102 atoms): 572 s on 16 vCPUs (AMD EPYC)."]}